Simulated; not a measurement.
{"formula": "La4Cu2ZnMoO12", "space_group": "C2/m", "property": "orbital make-up of the electronic states", "method": {"name": "r²SCAN+U (U = 3 eV on Cu and 2.7 eV on Mo), with Löwdin's projections of the states", "program": "our DFT code", "known_error": "In our tests on eleven compounds of Cr to Ni, VASP's U, which acts on other orbitals than our DFT code's, gave the d states 1 to 9 points more of the valence edge, in one made the lowest empty state another band's, and moved the d states' centre up by up to 0.4 eV and the anion's p down by up to 0.6 in the five where those were compared, while another choice of orbitals often changes a share by 10 to 60% of itself."}, "notes": ["Our DFT code projects the states on free atoms' orbitals, made orthogonal by Löwdin's method, and our own script averages over energy, so counts and shares are approximate.", "A shell's centre is the mean energy of the middle 80% of its filled states, over all its element's atoms, and its marks are the means around their 10% and 90% points. Its count includes its share of the bonds, so a formally empty shell has one too.", "What a shell has below the lowest energy that is counted, as in the 2s bands of N, O and F, is left out, so its count can be short.", "In our tests against measurement (in arXiv:1505.05245 and arXiv:2007.11150), r²SCAN put the d states of Zn and Cd 1.6 to 3.2 eV too high.", "Energies are from the valence-band top, and states are counted down to −12 eV, or −17 for Zn 3d. A shell may have gaps between its marks, so its centre is a mean and needn't be a level. Weight in a distant band can pull a mark far out, and the centre too.", "The U lowers the filled states of the shell that it acts on and raises the empty ones, so these figures depend on its size.", "The shares of the highest filled and the lowest empty state are means over any states that are degenerate with them. Those within 0.3 eV can differ, since a flatter band nearby can outweigh that state.", "The rest of the states lies in shells that aren't named, such as most elements' outer s, or in no orbital, as between the atoms. Most metals' empty p shells aren't projected on, so their neighbours' counts and shares take in part of that weight.", "The d shell of La is wide enough to take in part of the neighbours' states, so its weight in the filled states can be too high.", "The f shell of La is empty in the free atom, so its count is mixed in from other states, and its weight in the filled states depends much on the projection.", "The remaining notes are on the crystal's structure and ground state.", "In our tests on ten oxides and oxychlorides of divalent Cu, the gap in r²SCAN with a U missed measured ones by 0.4 eV on average, and was from 1.0 too narrow to 0.4 too wide.", "r²SCAN+U can choose the wrong magnetic order, or give one to a crystal that really has none."], "caution": "The crystal's structure or ground state is in some doubt; see the notes after the results.", "structure": {"cell": {"a": 13.799, "b": 7.948, "c": 12.949, "beta": 122.17}, "sites": [["La", "2a", 0, 0, 0], ["La", "2b", 0, 0.5, 0], ["La", "4e", 0.25, 0.25, 0], ["La", "4h", 0, 0.2405, 0.5], ["La", "4i", 0.2446, 0, 0.496], ["Cu", "8j", 0.1991, 0.2154, 0.2506], ["Zn", "4i", 0.0225, 0, 0.7527], ["Mo", "4i", 0.4625, 0, 0.2532], ["O", "4i", 0.036, 0, 0.4125], ["O", "4i", 0.1279, 0, 0.9171], ["O", "4i", 0.1303, 0, 0.2524], ["O", "4i", 0.3724, 0, 0.0777], ["O", "4i", 0.4085, 0, 0.7496], ["O", "4i", 0.4535, 0, 0.5743], ["O", "8j", 0.1018, 0.2991, 0.7489], ["O", "8j", 0.1267, 0.2517, 0.0849], ["O", "8j", 0.2071, 0.2458, 0.5837]], "relaxed_in": "r²SCAN+U (U = 3 eV on Cu and 2.7 eV on Mo)", "starting_structure": "a calculated one from the Materials Project"}, "values": {"filled_shells": {"La 5d": {"electrons_per_atom": 1.1, "centre_eV": -2.67, "lower_mark_eV": -4.8, "upper_mark_eV": -0.9}, "La 4f": {"electrons_per_atom": 0.2, "centre_eV": -1.47, "lower_mark_eV": -3.5, "upper_mark_eV": -0.3}, "Cu 3d": {"electrons_per_atom": 9.2, "centre_eV": -3.21, "lower_mark_eV": -4.7, "upper_mark_eV": -1.0}, "Zn 3d": {"electrons_per_atom": 9.9, "centre_eV": -5.04, "lower_mark_eV": -5.5, "upper_mark_eV": -2.9}, "Mo 4d": {"electrons_per_atom": 3.3, "centre_eV": -4.95, "lower_mark_eV": -5.3, "upper_mark_eV": -3.8}, "O 2p": {"electrons_per_atom": 4.9, "centre_eV": -2.3, "lower_mark_eV": -4.8, "upper_mark_eV": -0.6}}, "shares_within_0.3_eV_of_the_valence_band_top_percent": {"O 2p": 74, "Cu 3d": 15, "Zn 3d": 2, "La 4f": 2, "La 5d": 2, "the rest": 4}, "shares_within_0.3_eV_of_the_conduction_band_bottom_percent": {"Cu 3d": 57, "O 2p": 29, "La 5d": 2, "La 4f": 1, "Mo 4d": 1, "the rest": 10}, "shares_of_the_highest_filled_state_percent": {"O 2p": 74, "Cu 3d": 14, "Zn 3d": 4, "La 4f": 2, "La 5d": 2, "the rest": 4}, "shares_of_the_lowest_empty_state_percent": {"Cu 3d": 57, "O 2p": 28, "La 5d": 3, "Mo 4d": 1, "La 4f": 1, "the rest": 9}}, "ground_state": {"method": "r²SCAN+U", "program": "our DFT code", "energy_above_hull_meV_per_atom": 18, "magnetic_order": "antiferromagnetic"}, "notes_on_the_results": {"notes": ["The remaining notes are on the crystal's structure and ground state.", "The crystal's relaxation began in space group P-1 with 40 atoms in the primitive cell, and ended within 0.03 Å of the higher symmetry of space group C2/m.", "The electrons with a U may settle in several states, and this is the lowest that a search found in this cell."]}, "run_times": {"this_property": ["Our DFT code, r²SCAN+U single point with density of states (40 atoms, 48 k-points, 360-point k-mesh for the density of states, spin-polarised): 14 min on 16 vCPUs (AMD EPYC)."]}}